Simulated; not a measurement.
{"material": "amorphous SiO₂/largely crystalline HfO₂ with an oxide layer of 50% Dy and 50% Nb", "family": "dipole layers between amorphous silica and largely crystalline hafnia", "design": {"dopant": "Dy", "codopant": "Nb", "share": 50}, "added_cations_1e14_per_cm2": {"Dy": 3.63, "Nb": 3.63}, "method": "Learned potentials made this structure. NEP89 quenched the two films, and PET-MAD relaxed them, and then, with every mass set to 25 u, melted the middle of the stack at 5000 K, held it at 3200 K for 4.5 ps, cooled it to 1400 K in 9 ps and then to 100 K, and relaxed it. r²SCAN in our DFT code at 500 eV (PAW, Γ point, dipole correction) then relaxed it for up to 12 steps, towards 0.12 eV/Å. Atoms tagged 0 stayed where the potentials put them, and those tagged 2 moved as one body. The undoped stacks' and crystalline oxides' values were calculated beforehand in our DFT code, with the same PAW files. A threshold shift is the vacuum step of a blank, which is the same stack with a layer of HfO₂, less this stack's. The learned potential is poor for open 4f shells, so it melted Y in place of Dy, and only the DFT relaxation tells the two apart. There Dy is trivalent, with its 4f electrons held in the core, so their levels are left out of the gap.", "check_against_measurements": "This method missed its check: for six elements, differences between mean shifts were 0.32 V off, where 0.25 was allowed and predicting no change gives 0.44. That supports a large change's direction, and not its size. The other quantities are unchecked. Measured with Dy alone, in other stacks: about −0.25 V from a 1 nm cap, of which an unknown share reached the interface (Van Elshocht et al., Journal of Vacuum Science and Technology B 27, 209, 2009). No measured shift was compared for Nb.", "limits": "There is no silicon channel, gate metal or fixed charge, and the layer was put at the interface by hand. The potentials have no explicit long-range electrostatics. PET-MAD's energies favour large dipoles more than r²SCAN's do, so it probably exaggerates differences between layers. The slab's free faces can set its gap. The melt's height is fixed by an assumed volume for each oxide, which the added thickness mostly repeats.", "note": "This is one small glass. Its step scatters from glass to glass by 0.6 to 1.2 V, depending on the layer, so only the mean of many is a prediction. A state's shares are as our DFT code divides it among the atoms, and another division would give other shares.", "caution": "Some of these results are doubtful; see the notes after them.", "zero_of_the_shifts": "The blank only adds HfO₂ to HfO₂, which should shift nothing, yet its vacuum step lies 0.26 ± 0.05 V from that of the stack with no layer, for an unknown cause. So the zero of these shifts is unsure by about that much, and those from the blank were mostly more negative than the measured ones.", "threshold_shift_of_all_cells_V": {"mean": -0.308, "standard_error": 0.074, "cells": 126, "mean_from_the_stack_with_no_layer": -0.041}, "r2SCAN": {"vacuum_step_hafnia_less_silica_eV": -1.805, "slab_gap_eV": 3.388, "highest_filled_state_shares": {"O": 0.96, "Si": 0.01, "Hf": 0.01, "Dy": 0.01, "Nb": 0.01}, "lowest_empty_state_shares": {"O": 0.31, "Si": 0.02, "Hf": 0.04, "Dy": 0.0, "Nb": 0.62}, "threshold_shift_V": 0.778, "largest_force_left_eV_per_angstrom": 0.502, "dopants": {"Dy": {"effective_coordination_number": 5.26, "oxygen_bond_angstrom": 2.242, "share_of_its_oxygens_on_Si": 0.45, "share_of_its_oxygens_on_Hf": 0.45}, "Nb": {"effective_coordination_number": 4.78, "oxygen_bond_angstrom": 1.922, "share_of_its_oxygens_on_Si": 0.25, "share_of_its_oxygens_on_Hf": 0.5}}, "Si_O_Si_bridges": 42, "oxygens_on_one_Si": 12, "O_O_bonds": 0}, "structure_from_the_learned_potentials": {"cell_angstrom": [10.5, 10.5, 30.0], "elements": "O Si O Si O O O O O O Si O Si O O O O Si O Si O O O Si O O Si O O O O Si Si Si O O Si O Si O O O O O O O Si Si Si O Si O Si Si O Si O O O O Si O Si Si O O O O O O Si O O Hf O O O O O O O Hf O O Hf O O Hf Hf Hf Hf O O O O O Hf O O O O O Hf O Hf Hf Hf O Hf O Hf Hf O O O Hf O Hf Hf O O O O Hf O O O O O O Hf O O Hf O O Hf O O Hf Hf O O O O O O Dy Nb Dy O O Nb O O O O O O Dy Nb Dy O O Nb O O O", "tags": "100011000101101101011011100110011111000111001110001001111000010000000100112112122211122211122211212112212121122112112112212212222112221121122211111111111111111111111111", "positions_angstrom": [[8.302, 4.438, 17.248], [8.499, 0.38, 6.678], [6.005, 5.307, 8.27], [9.253, 5.872, 7.213], [5.89, 0.021, 12.083], [7.075, 3.617, 10.008], [2.183, 1.842, 8.459], [8.112, 10.235, 8.121], [0.698, 2.908, 6.539], [6.352, 8.967, 9.667], [9.8, 2.844, 7.386], [10.292, 6.022, 10.582], [0.999, 2.381, 9.449], [5.594, 0.103, 7.652], [7.81, 8.546, 17.362], [7.163, 2.186, 12.331], [1.512, 9.627, 8.128], [6.31, 7.673, 10.68], [10.091, 1.973, 8.722], [9.126, 7.021, 10.086], [4.51, 4.201, 10.157], [7.318, 10.379, 5.666], [6.882, 0.997, 9.969], [4.048, 5.575, 10.919], [0.91, 2.95, 16.431], [7.854, 5.862, 6.381], [1.434, 7.113, 6.364], [0.13, 2.177, 13.486], [2.636, 8.573, 10.133], [1.994, 0.681, 6.098], [9.397, 4.352, 7.752], [9.754, 9.336, 12.079], [0.191, 2.928, 12.086], [8.268, 5.204, 15.799], [1.082, 4.309, 12.078], [4.954, 6.818, 10.409], [5.011, 2.874, 6.463], [5.503, 6.865, 6.163], [4.252, 7.87, 6.171], [7.592, 6.702, 10.486], [0.822, 9.777, 11.788], [0.913, 1.936, 10.991], [9.069, 6.907, 8.477], [4.816, 9.271, 5.455], [9.434, 8.452, 10.734], [2.522, 5.854, 10.468], [7.623, 3.623, 11.533], [2.5, 8.381, 8.519], [2.096, 2.129, 6.854], [8.59, 2.023, 6.656], [2.151, 8.855, 11.684], [5.71, 4.23, 5.882], [5.738, 3.947, 9.147], [1.111, 5.107, 10.639], [6.927, 4.792, 12.326], [7.206, 0.722, 11.531], [1.095, 4.004, 9.451], [1.685, 7.072, 7.983], [0.053, 6.23, 6.245], [9.991, 10.393, 6.372], [1.025, 9.971, 6.597], [4.078, 5.433, 12.534], [6.66, 10.376, 8.834], [6.28, 5.552, 6.669], [3.852, 8.416, 7.638], [5.303, 1.534, 5.581], [3.381, 3.003, 6.429], [5.571, 2.79, 8.008], [1.128, 8.597, 5.769], [0.561, 10.338, 15.737], [5.718, 0.02, 6.029], [2.946, 6.941, 5.678], [6.937, 6.26, 15.729], [2.783, 7.199, 17.51], [6.325, 9.269, 22.725], [5.914, 8.385, 19.38], [9.924, 5.309, 19.206], [6.322, 4.023, 22.726], [7.986, 5.397, 20.871], [8.075, 3.696, 24.537], [8.075, 8.948, 24.538], [4.573, 5.137, 23.02], [4.58, 7.471, 14.246], [0.71, 7.988, 20.535], [9.778, 1.465, 20.356], [9.824, 9.271, 22.722], [1.081, 1.254, 24.485], [8.073, 10.386, 23.012], [2.771, 1.58, 20.469], [1.192, 9.367, 19.236], [6.385, 6.746, 20.473], [9.827, 1.296, 22.531], [4.575, 1.254, 24.484], [2.821, 4.024, 22.727], [2.721, 0.402, 18.822], [9.501, 2.736, 18.74], [4.575, 10.384, 23.013], [6.349, 3.384, 18.929], [1.072, 3.694, 24.545], [3.429, 3.266, 17.62], [6.285, 8.038, 12.278], [6.324, 6.547, 22.535], [2.823, 7.8, 24.116], [8.88, 1.514, 15.576], [2.823, 2.548, 24.112], [2.84, 6.554, 13.92], [9.824, 2.55, 24.113], [4.798, 5.511, 20.655], [6.164, 7.348, 17.233], [1.07, 8.948, 24.539], [1.074, 5.135, 23.019], [9.73, 6.793, 20.482], [2.854, 4.744, 14.861], [2.826, 1.301, 22.525], [6.299, 0.465, 18.774], [4.53, 4.584, 18.81], [4.57, 3.694, 24.541], [4.461, 9.759, 18.848], [7.866, 9.601, 19.044], [9.827, 4.02, 22.726], [8.067, 1.258, 24.482], [1.048, 0.232, 20.91], [1.08, 6.507, 24.489], [1.073, 10.387, 23.012], [3.038, 8.372, 19.209], [2.828, 6.55, 22.532], [2.822, 9.275, 22.73], [9.824, 6.546, 22.535], [8.076, 6.506, 24.49], [6.654, 5.909, 18.681], [6.212, 1.771, 20.369], [6.322, 1.297, 22.526], [4.575, 8.944, 24.538], [6.325, 7.798, 24.117], [9.779, 10.392, 18.977], [8.05, 2.731, 20.658], [9.824, 7.803, 24.114], [4.347, 2.793, 20.26], [4.577, 0.203, 20.811], [6.322, 2.549, 24.11], [8.076, 5.136, 23.017], [4.574, 6.504, 24.494], [5.132, 3.167, 15.069], [9.56, 6.111, 15.619], [4.541, 8.621, 17.13], [7.725, 4.07, 14.764], [9.65, 8.694, 13.538], [6.985, 1.936, 14.692], [5.147, 9.243, 13.321], [0.988, 3.935, 18.324], [4.534, 6.001, 17.293], [8.216, 7.989, 20.263], [8.189, 4.098, 19.102], [1.149, 2.722, 20.192], [2.471, 5.541, 18.624], [8.644, 0.076, 11.904], [8.011, 0.228, 20.859], [9.233, 3.417, 11.532], [2.552, 1.7, 14.917], [10.349, 8.166, 15.566], [3.3, 3.124, 15.667], [5.824, 5.235, 14.021], [3.411, 9.5, 12.546], [1.996, 7.284, 15.584], [0.225, 1.562, 15.318], [0.866, 8.144, 17.71], [5.809, 10.304, 14.654], [1.849, 7.47, 12.497]]}, "structure_after_r2SCAN": {"cell_angstrom": [10.5, 10.5, 30.0], "elements": "O Si O Si O O O O O O Si O Si O O O O Si O Si O O O Si O O Si O O O O Si Si Si O O Si O Si O O O O O O O Si Si Si O Si O Si Si O Si O O O O Si O Si Si O O O O O O Si O O Hf O O O O O O O Hf O O Hf O O Hf Hf Hf Hf O O O O O Hf O O O O O Hf O Hf Hf Hf O Hf O Hf Hf O O O Hf O Hf Hf O O O O Hf O O O O O O Hf O O Hf O O Hf O O Hf Hf O O O O O O Dy Nb Dy O O Nb O O O O O O Dy Nb Dy O O Nb O O O", "tags": "100011000101101101011011100110011111000111001110001001111000010000000100112112122211122211122211212112212121122112112112212212222112221121122211111111111111111111111111", "positions_angstrom": [[8.098, 4.873, 17.178], [8.499, 0.38, 6.678], [6.005, 5.307, 8.27], [9.253, 5.872, 7.213], [6.401, 0.113, 12.628], [7.109, 3.646, 9.956], [2.183, 1.842, 8.459], [8.112, 10.235, 8.121], [0.698, 2.908, 6.539], [6.374, 8.961, 9.653], [9.8, 2.844, 7.386], [10.346, 6.097, 10.582], [1.001, 2.391, 9.447], [5.594, 0.103, 7.652], [6.832, 8.758, 17.087], [7.239, 2.302, 12.228], [1.512, 9.627, 8.128], [6.324, 7.68, 10.658], [10.091, 1.973, 8.722], [9.195, 7.096, 10.063], [4.518, 4.196, 10.176], [7.318, 10.379, 5.666], [6.68, 0.949, 10.043], [4.048, 5.617, 10.839], [0.211, 2.766, 16.345], [7.854, 5.862, 6.381], [1.434, 7.113, 6.364], [-0.031, 2.236, 13.458], [2.736, 8.588, 10.105], [1.994, 0.681, 6.098], [9.397, 4.352, 7.752], [9.87, 9.535, 11.83], [0.177, 2.979, 12.081], [7.945, 5.229, 15.61], [1.115, 4.347, 12.057], [5.01, 6.799, 10.312], [5.011, 2.874, 6.463], [5.503, 6.865, 6.163], [4.252, 7.87, 6.171], [7.687, 6.82, 10.576], [0.964, 9.902, 11.673], [0.925, 1.988, 11.0], [9.069, 6.907, 8.477], [4.816, 9.271, 5.455], [9.595, 8.563, 10.554], [2.527, 5.884, 10.39], [7.686, 3.722, 11.463], [2.5, 8.381, 8.519], [2.096, 2.129, 6.854], [8.59, 2.023, 6.656], [2.241, 8.932, 11.615], [5.71, 4.23, 5.882], [5.738, 3.947, 9.147], [1.122, 5.127, 10.604], [6.98, 4.882, 12.263], [7.34, 0.819, 11.514], [1.093, 4.018, 9.426], [1.685, 7.072, 7.983], [0.053, 6.23, 6.245], [9.991, 10.393, 6.372], [1.025, 9.971, 6.597], [4.043, 5.558, 12.456], [6.66, 10.376, 8.834], [6.28, 5.552, 6.669], [3.852, 8.416, 7.638], [5.303, 1.534, 5.581], [3.381, 3.003, 6.429], [5.571, 2.79, 8.008], [1.128, 8.597, 5.769], [0.228, 10.195, 16.129], [5.718, 0.02, 6.029], [2.946, 6.941, 5.678], [6.581, 6.204, 15.438], [2.088, 7.288, 17.342], [5.364, 9.607, 22.34], [4.968, 8.78, 19.269], [9.183, 5.42, 19.398], [5.361, 4.36, 22.342], [7.02, 5.706, 20.561], [7.114, 4.034, 24.153], [7.114, 9.286, 24.153], [3.612, 5.474, 22.635], [4.463, 7.534, 14.416], [-0.263, 8.452, 20.017], [8.871, 1.7, 19.971], [8.862, 9.608, 22.337], [0.12, 1.592, 24.1], [7.112, 10.723, 22.627], [1.802, 1.769, 20.057], [0.241, 9.661, 18.534], [5.467, 7.044, 20.061], [8.866, 1.634, 22.146], [3.614, 1.592, 24.1], [1.86, 4.361, 22.342], [1.822, 0.634, 18.392], [8.461, 2.933, 18.443], [3.614, 10.722, 22.628], [5.516, 3.71, 18.602], [0.111, 4.032, 24.16], [3.139, 3.165, 17.145], [6.152, 8.081, 12.238], [5.363, 6.884, 22.15], [1.862, 8.138, 23.732], [8.596, 1.101, 15.205], [1.862, 2.885, 23.727], [2.754, 6.546, 13.885], [8.863, 2.888, 23.728], [3.91, 5.781, 20.24], [5.427, 7.42, 16.636], [0.108, 9.285, 24.154], [0.113, 5.473, 22.635], [8.854, 7.188, 20.146], [2.654, 4.67, 14.632], [1.865, 1.638, 22.14], [5.363, 0.764, 18.389], [3.534, 4.642, 18.562], [3.609, 4.032, 24.156], [3.574, 9.993, 18.454], [6.876, 9.838, 18.732], [8.866, 4.357, 22.341], [7.106, 1.595, 24.097], [0.131, 0.5, 20.475], [0.119, 6.845, 24.104], [0.112, 10.724, 22.627], [2.118, 8.643, 18.85], [1.867, 6.888, 22.148], [1.861, 9.612, 22.345], [8.862, 6.884, 22.15], [7.115, 6.844, 24.106], [6.156, 6.302, 18.302], [5.315, 2.033, 20.009], [5.361, 1.635, 22.141], [3.614, 9.282, 24.153], [5.364, 8.136, 23.732], [8.812, 10.611, 18.583], [7.128, 3.094, 20.409], [8.863, 8.14, 23.729], [3.415, 3.04, 19.926], [3.631, 0.508, 20.432], [5.361, 2.887, 23.725], [7.115, 5.474, 22.633], [3.613, 6.841, 24.11], [4.844, 2.903, 14.609], [9.243, 6.052, 15.182], [3.74, 8.699, 16.877], [7.435, 3.89, 14.818], [9.601, 8.973, 13.298], [6.719, 1.613, 14.434], [5.099, 9.206, 13.386], [-0.22, 4.231, 17.906], [3.869, 6.113, 17.134], [7.271, 8.316, 20.005], [7.263, 4.453, 18.96], [0.241, 2.952, 19.676], [1.66, 5.46, 18.218], [8.864, 0.312, 11.518], [7.036, 0.588, 20.467], [9.289, 3.559, 11.43], [2.125, 1.497, 14.881], [10.019, 8.104, 15.252], [3.08, 2.972, 15.32], [5.669, 4.927, 13.867], [3.524, 9.618, 12.436], [1.598, 7.284, 15.337], [-0.061, 1.345, 15.253], [0.072, 7.926, 17.419], [5.424, 10.205, 14.855], [1.916, 7.582, 12.451]]}, "notes_on_the_results": {"known_limit": "Where our DFT code holds a lanthanide's 4f shell in the core, it uses pslibrary's PAW files with an added f projector. That projector was set by agreement with VASP, so a repeat in VASP isn't wholly independent. "}, "run_times": ["melt and quench of 2 cells with the learned potential PET-MAD, 64 runs (168 atoms): 1,987 to 5,715 s each on 4 vCPUs (AMD EPYC, Intel Xeon).", "r²SCAN relaxation in our DFT code, 127 runs (168 atoms): 121 to 622 s each on 16 vCPUs (AMD EPYC, Intel Xeon).", "HSE06 single point in our DFT code, 4 runs (168 atoms): 424 to 1,151 s each on 16 vCPUs (AMD EPYC, Intel Xeon)."]}